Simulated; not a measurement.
{"formula": "KBH4", "space_group": "P4_2/nmc", "property": "point defect", "of": {"defect": "Si on B's site"}, "method": {"name": "r²SCAN supercell at one k-point, searched from several starting structures in PBEsol, corrected for its size, and set against HSE06's band edges", "program": "VASP 6.6.1, with our DFT code for the band edges and the permittivity, and pydefect 0.10.1 for the correction"}, "notes": ["Charges from +1 to −1 were calculated, in a supercell of 96 atoms whose images lie 11.4 Å apart. There, at one mean-value k-point, away from Γ, VASP relaxed eleven defect structures with PBEsol, and then, with r²SCAN, the best at each charge that the defect held. A relaxation stops, often at its first step in the second functional, once it is predicted to gain under 4 meV more in the first or 8 meV in the second, and that gain is counted. One that runs out of steps may have up to 50 meV left. The size correction (after Kumagai and Oba) uses a static permittivity of 4.2 to 4.6 by axis.", "The remaining notes are on the crystal's structure and ground state.", "The gap in r²SCAN is typically 20 to 30% too narrow, by our tests."], "caution": "Some of these results are doubtful; see the notes after them.", "structure": {"origin_choice": 2, "cell": {"a": 4.676, "c": 6.555}, "sites": [["K", "2a", 0.75, 0.25, 0.75], ["B", "2b", 0.75, 0.25, 0.25], ["H", "8g", 0.25, 0.5362, 0.6423]], "relaxed_in": "r²SCAN", "starting_structure": "a measured one, of the deuterated compound, from the Crystallography Open Database"}, "values": {"host_band_gap_eV": 7.4, "stable_charges": [1, 0, -1], "transition_levels": [{"charges": "+1/0", "above_valence_band_eV": 5.13, "below_conduction_band_eV": 2.27}, {"charges": "0/-1", "above_valence_band_eV": 5.53, "below_conduction_band_eV": 1.87}], "formation_energy_with_fermi_level_at_valence_band_top_eV": {"+1": -2.15, "0": 2.98, "-1": 8.51}, "formation_energy_with_fermi_level_in_mid_gap_eV": 1.55, "growth_for_these_energies": {"chemical_potentials_from_elements_at_0_K_eV": {"Si": -0.28, "B": -0.31}, "in_equilibrium_with": ["elemental K", "solid KSi from the Materials Project", "solid KB₃H from our own calculations"]}, "unpaired_electrons": {"+1": 0, "0": 1, "-1": 0}, "capture_of_a_carrier": {"charge_before": 0, "captures": "hole", "zero_phonon_line_eV": 5.13, "relaxation_energy_eV": 2.41, "mean_phonon_energy_meV": 100, "huang_rhys_factor": 24.1, "classical_barrier_to_nonradiative_capture_eV": 0.77, "emission_peak_if_radiative_eV": 2.72, "emission_width_at_300_K_eV": 1.18}}, "ground_state": {"method": "r²SCAN", "program": "our DFT code", "energy_above_hull_meV_per_atom": 0, "magnetic_order": "none"}, "notes_on_the_results": {"notes": ["Aligned by the mean electrostatic potential, HSE06's valence-band top lies 0.56 eV below r²SCAN's, and its conduction-band bottom 0.30 eV above r²SCAN's, whose gap is 6.54 eV with the supercell's settings. Unless it is said below, a deep level stays put while those edges move, so its depth changes by that edge's shift.", "At a charge of +1, it has 4 H at 1.47 Å, where B had 4 H at 1.22 Å. At a charge of 0, with one unpaired electron and 73% of the atoms' spin on one Si and two H, it has 4 H at 1.51 to 1.60 Å, where B had 4 H at 1.22 Å, and one H atom has moved 1.3 Å off its site. At a charge of −1, it has 4 H at 1.55 to 1.69 Å, where B had 4 H at 1.22 Å, and one H atom has moved 1.6 Å off its site.", "By these energies the crystal can't form from H₂ at 1000 K and 1 bar (−0.71 eV for H), so the growth that needs the least of that gas is taken, whether or not it is the best.", "At a charge of 0 the defect can capture a hole from the valence-band top, which frees 5.13 eV. The atoms then move, by 2.6 amu^½ Å in mass-weighted distance, and give 2.41 eV to phonons, so the emission peaks at 2.72 eV. Of that relaxation, 0.46 eV is the correction for the cell's size, mostly for the ions' polarisation beyond it. The motion and its forces are only those within the cell. By the forces that set off that motion, the phonons' mean energy is 100 meV, and so the Huang–Rhys factor is 24. That makes the band 1.15 eV wide at half its height in the cold, and 1.18 eV at 300 K. The two states' parabolas cross 0.77 eV up, which is the classical barrier to capture without light. Any error in HSE06's gap passes into these energies. Stiff modes rule the phonons' mean energy, so the Huang–Rhys factor is a lower bound. The hole is taken from its band's edge, though by this method it first traps itself in this crystal, by 1.51 eV, which would lower the zero-phonon line by as much. In our tests in GaN, this method's emission peaks were 0.15 to 0.9 eV too low.", "With the Fermi level less than 2.15 eV above the valence-band top its energy is below zero, so it would form until it had pushed the Fermi level back. The supercell's shape and volume were held, and the strain around this Si reaches its images, so the formation energies may be too high or too low.", "Only the nearest neighbours are listed, so longer bonds may be left out. HSE06 often makes so wide a gap too narrow, by a few tenths of an eV or, in the widest, by over 2 eV, so levels may lie further from one edge or both than is given, and one just inside the true gap may be missed. The edges' error also passes into the formation energies of charged states, and of those with a shallow or localised carrier."], "on_the_method": {"known_error": "Twenty donors' levels were 0.15 eV from measured ones on average, but the seven deeper than 0.1 eV were 0.4 off and the worst 1.4; formation energies were 0.5 eV off for Schottky and Frenkel pairs, nearly all in halides, and a like calculation of neutral oxygen vacancies was 0.8 eV off."}}, "run_times": {"this_property": ["Our DFT code, r²SCAN single point (12 atoms, 64 k-points): 6 s on 4 vCPUs (AMD EPYC).", "Our DFT code, HSE06 single point with band energies (12 atoms, 32 k-points, bands at 2 k-points): 12 s on 16 vCPUs (AMD EPYC).", "Our DFT code, r²SCAN single point with band energies (12 atoms, 180 k-points, bands at 4 k-points): 8 s on 4 vCPUs (AMD EPYC).", "Our DFT code, r²SCAN DFPT Γ-point phonons, permittivity and Born charges with their ground state (12 atoms, 64 k-points, further k-points of its own for the field's response): 12 s on 16 vCPUs (AMD EPYC).", "pydefect, finite-size charge corrections, 12 runs: 2 to 3 s each on 4 vCPUs, summing to 26 s.", "Its runs, timed or not, include those on the perfect crystal, and any on an element, but not those behind its hull of competing phases."]}}